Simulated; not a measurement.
{"formula": "Si7C", "space_group": "P-43m", "property": "Seebeck coefficient against doping and temperature", "of": {"carriers": "holes"}, "method": {"name": "Boltzmann equation at a constant relaxation time, on r²SCAN's bands with spin–orbit coupling", "program": "The DFT code and BoltzTraP2 26.3.1", "known_error": "In our tests on six undoped semimetals at 300 K, it had the wrong sign in four, and missed the measured coefficients by 9 to 177 μV/K. In later tests with the DFT code on ScAs and WSi₂, whose bands overlap by over 1 eV, it had the right signs, and missed their small coefficients by up to 7 μV/K. Our only test on a doped crystal whose bands overlap by over 0.1 eV in r²SCAN was Cu₃SbSe₄, which is really a semiconductor, and there it missed measured coefficients by up to 340 μV/K."}, "notes": ["BoltzTraP2 interpolated the bands from 343 k-points that symmetry leaves distinct, and misses further points near the edges by about 1 meV.", "Each mass is that of one parabolic band with as many holes and the same conductivity or Seebeck coefficient. Those are of the holes alone, and count the undoped crystal's own among them.", "While one sign of carrier conducts, the coefficient depends on how the relaxation time changes with energy, and not on its length. The second set of values has scattering in proportion to the density of states, which in doped crystals missed measurements by more, nearly always falling short, and sometimes had the wrong sign. Among undoped semimetals it had the measured sign in CoSi, NbP, NbAs, TaAs and ScAs, but on r²SCAN's bands not in Fe₂VAl.", "Doping only moves the Fermi level in the static crystal's bands, which is crude at 10²¹ per cm³. Phonon drag and polarons are left out, and whether the crystal can be so doped or so heated isn't calculated."], "caution": "Some of these results are doubtful; see the notes after them.", "values": {"net_doping_per_cm3": [1e+18, 1e+19, 1e+20, 1e+21], "seebeck_coefficient_microvolt_per_K": {"300 K": [40, 44, 65, 39], "600 K": [51, 57, 96, 77], "900 K": [54, 60, 102, 110]}, "seebeck_coefficient_with_scattering_by_density_of_states_microvolt_per_K": {"300 K": [-61, -56, -8, 18], "600 K": [-57, -57, -43, 32], "900 K": [-36, -37, -37, 32]}, "conductivity_over_relaxation_time_1e18_per_ohm_m_s": {"300 K": [8.9, 9.2, 13, 68], "600 K": [11, 12, 15, 67], "900 K": [15, 15, 18, 67]}, "undoped_seebeck_coefficient_microvolt_per_K": {"300 K": 39, "600 K": 50, "900 K": 53}, "undoped_seebeck_coefficient_with_scattering_by_density_of_states_microvolt_per_K": {"300 K": -61, "600 K": -57, "900 K": -36}, "undoped_conductivity_over_relaxation_time_1e18_per_ohm_m_s": {"300 K": 8.9, "600 K": 11, "900 K": 15}, "undoped_carriers_of_each_sign_per_cm3": {"300 K": 4.8e+19, "600 K": 6.4e+19, "900 K": 9.4e+19}, "fermi_level_below_the_valence_band_top_eV": {"300 K": [0.06, 0.06, 0.11, 0.33], "600 K": [0.03, 0.04, 0.09, 0.32], "900 K": [0.0, 0.01, 0.06, 0.3]}, "conductivity_mass_in_electron_masses": {"300 K": [0.37, 0.37, 0.37, 0.41], "600 K": [0.38, 0.38, 0.38, 0.42], "900 K": [0.4, 0.4, 0.4, 0.43]}, "seebeck_mass_in_electron_masses": {"300 K": [0.96, 0.97, 1.1, 1.3], "600 K": [1.1, 1.1, 1.1, 1.4], "900 K": [1.2, 1.2, 1.2, 1.4]}, "highest_power_factor_over_relaxation_time_1e10_W_per_m_K2_s": {"300 K": 11, "600 K": 39, "900 K": 81}, "doping_at_that_power_factor_per_cm3": {"300 K": 7e+20, "600 K": 1e+21, "900 K": 1e+21}, "seebeck_coefficient_at_that_power_factor_microvolt_per_K": {"300 K": 46, "600 K": 77, "900 K": 110}, "with_a_coefficient_of_at_least_100_microvolt_per_K": {"highest_power_factor_over_relaxation_time_1e10_W_per_m_K2_s": {"600 K": 33}, "doping_at_that_power_factor_per_cm3": {"600 K": 4e+20}, "seebeck_coefficient_at_that_power_factor_microvolt_per_K": {"600 K": 101}}, "overlap_of_these_bands_eV": 0.26}, "structure": {"cell": {"a": 5.172}, "sites": [["Si", "3c", 0, 0.5, 0.5], ["Si", "4e", 0.2249, 0.2249, 0.2249], ["C", "1a", 0, 0, 0]], "relaxed_in": "r²SCAN", "starting_structure": "an ordered model of a disordered alloy, made by putting other elements into a structure from the Materials Project or the Crystallography Open Database and relaxing it with the learned potential PET-OMat"}, "ground_state": {"method": "r²SCAN", "program": "dft", "energy_above_hull_meV_per_atom": 261, "magnetic_order": "none"}, "notes_on_the_results": {"notes": ["The undoped crystal's own electrons and holes change the coefficient by 10 μV/K or more up to 10²⁰ per cm³ at 300 K, up to 10²⁰ at 600 K and up to 10²⁰ at 900 K, and the second set's often at heavier doping and lower temperature too. Those values hang on the overlap, and on giving electrons and holes the same relaxation time. r²SCAN can close a real gap. HSE06 gives these bands a gap of 0.20 eV.", "The bands have an overlap of 0.26 eV, against an overlap of 0.25 eV without spin–orbit coupling. A narrow gap or an overlap can change much with the method, and these results with it.", "Within 0.3 eV of their top, the valence bands have maxima at Γ (one valley, shared by 2 bands) and at Γ (one valley, 0.04 eV lower).", "If the real crystal has a gap, even HSE06 may leave it too narrow or closed, since the structure was relaxed without one, which can move the bonds that set it.", "The undoped values hang on the overlap, and the coefficient above all on the assumption that electrons and holes have the same relaxation time. At 300, 600 and 900 K the two sets disagree even in its sign, so the bands alone don't settle it.", "The highest power factor is sought among the dopings of 10¹⁷ to 10²¹ per cm³ that give the coefficient the carriers' own sign, and leave the Fermi level within 0.5 eV of the overlap. At 600 and 900 K it is still rising at one of those limits. At 300 and 600 K its coefficient is under 100 μV/K in size, so the carriers' own conduction of heat would leave a poor thermoelectric."]}, "run_times": {"this_property": ["r²SCAN+SOC single point with band energies, 4 runs (8 atoms, 500 k-points): from 10 s (bands at 20 k-points) to 13 s (bands at 134 k-points) on 16 vCPUs (AMD EPYC), summing to 46 s.", "BoltzTraP2, band interpolation and Boltzmann transport (8 atoms, 22 bands, 343 irreducible k-points): 18 s on 4 vCPUs (Intel Xeon).", "BoltzTraP2, band interpolation and search for valleys (8 atoms, 22 bands, 343 irreducible k-points): 16 s on 4 vCPUs (Intel Xeon).", "Together these used 15 vCPU-minutes."]}}